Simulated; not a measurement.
{"formula": "MgSc2VO6", "space_group": "P1", "property": "piezoelectric response", "method": {"name": "r²SCAN+U (U = 1 eV on V), from the Berry phases and stresses of strained cells, the Born charges and the vibrations at Γ, at 0 K, with those charges from Berry phases, and with the electronic permittivity in HSE06, in its magnetic order", "program": "dft", "known_error": "In our tests of r²SCAN on three crystals like wurtzite, d₃₃ was 2 to 20% from the measured one, and a soft crystal's coefficients, or those whose electrons' and atoms' parts largely cancel, can be much further off; none of those tests was on a magnet."}, "notes": ["Perturbation theory here doesn't take r²SCAN with spin, so the electronic permittivity, on which k² and g rest in part, is HSE06's. In our tests HSE06's electronic permittivity was 5% below the measured one in MnO, and 7 to 25% below PBEsol+U's in four oxides.", "The coefficients are the independent ones of one domain, in Voigt's notation, with x along a and y in the plane of a and b. e is for a held strain, and d for a free crystal. Both change sign in the inverted crystal.", "The remaining notes are on the crystal's structure and ground state.", "r²SCAN+U can choose the wrong magnetic order, or give one to a crystal that really has none.", "A U can give moments to a compound with one d electron that really has none, as it does the metal SrVO₃, and VO₂, whose ions really pair."], "structure": {"cell": {"a": 5.155, "b": 5.207, "c": 5.49, "alpha": 90.91, "beta": 117.41, "gamma": 119.74}, "sites": [["Mg", "1a", 0, 0, 0], ["Sc", "1a", 0.5709, 0.2808, 0.8585], ["Sc", "1a", 0.5779, 0.7922, 0.3577], ["V", "1a", 0.9871, 0.4905, 0.48], ["O", "1a", 0.0852, 0.2147, 0.6775], ["O", "1a", 0.0848, 0.3888, 0.1969], ["O", "1a", 0.472, 0.8614, 0.6815], ["O", "1a", 0.4968, 0.106, 0.1851], ["O", "1a", 0.8098, 0.6931, 0.1898], ["O", "1a", 0.8282, 0.5911, 0.6726]], "relaxed_in": "r²SCAN+U (U = 1 eV on V)", "starting_structure": "a calculated one from the Alexandria database"}, "values": {"largest_longitudinal_e_C_per_m2": 1.8, "largest_longitudinal_d_pC_per_N": 7.6, "largest_shear_d_pC_per_N": 9.5, "size_of_hydrostatic_d_pC_per_N": 7.5, "largest_longitudinal_g_mV_m_per_N": 36.5, "largest_thickness_coupling_k2_percent": 6.5, "largest_shear_thickness_coupling_k2_percent": 3.4, "largest_clamped_film_e31f_C_per_m2": 0.82, "largest_harvesting_figure_GPa": 3.6, "e_C_per_m2": {"e11": -0.28, "e12": -0.72, "e13": -0.36, "e14": 0.1, "e15": 0.6, "e16": 0.23, "e21": 0.22, "e22": -0.17, "e23": 0.06, "e24": 0.26, "e25": -0.06, "e26": -0.21, "e31": 0.92, "e32": 0.76, "e33": 1.47, "e34": -0.2, "e35": -0.29, "e36": -0.25}, "d_pC_per_N": {"d11": 0.4, "d12": -2.4, "d13": -0.8, "d14": 1.4, "d15": 7.8, "d16": 3.7, "d21": 1.4, "d22": -1.4, "d23": 0.3, "d24": 3.2, "d25": -1.1, "d26": -2.5, "d31": 1.1, "d32": 0.2, "d33": 5.6, "d34": -2.3, "d35": -4.4, "d36": -3.7}}, "ground_state": {"method": "r²SCAN+U", "program": "dft", "energy_above_hull_meV_per_atom": 49, "magnetic_order": "ferromagnetic"}, "notes_on_the_results": {"notes": ["Elastic constants, with the atoms free and no field: C₁₁ = 321, C₁₂ = 152, C₁₃ = 98.4, C₂₂ = 301, C₂₃ = 99.6, C₃₃ = 245, C₄₄ = 86.7, C₅₅ = 82.0 and C₆₆ = 87.9 GPa, among others.", "The longitudinal e is largest in size along (x, y, z) = (−0.53, 0.07, 0.84), at +1.80 C/m². Of that, −0.07 comes from the electrons with the atoms held, and +1.87 from the atoms' shifts.", "A plate's most nearly longitudinal thickness vibration has a coupling k² of up to 6.5%, with the plate's normal along (x, y, z) = (−0.47, 0.09, 0.88). Along it, the static permittivity with the cell held is 21.5, and the stiffness against stretching is 244 GPa. A shear thickness vibration's k² is up to 3.4%, with the normal along (x, y, z) = (−0.98, 0.11, 0.16). Its motion is along (x, y, z) = (0.13, 0.59, 0.79), with an e of 0.71 C/m² in size and a stiffness at zero field of 76.5 GPa. The static permittivity along that normal is 20.7.", "In a film that its substrate holds in the plane, the transverse coefficient e₃₁,f, which is the charge on its faces for a stretch in the plane, is up to 0.82 C/m² in size, with the film's normal along (x, y, z) = (0.91, 0.36, −0.22). With that normal, e₃₁,f is −0.82 C/m² for a stretch along (x, y, z) = (−0.36, 0.93, 0.03), against −0.20 for one across that. Of the −0.82, −0.17 comes from the electrons with the atoms held, and −0.65 from the atoms' shifts, to which the vibration at 352 cm⁻¹ (57% O and 28% Mg, by kinetic energy) gives −0.42. The harvesting figure e₃₁,f²/ε is up to 3.6 GPa, with the normal along (x, y, z) = (0.92, 0.35, −0.15), where e₃₁,f is 0.81 C/m² in size and the film's relative permittivity is 21.0.", "In size, the largest longitudinal d is 7.6 pC/N, along (x, y, z) = (−0.56, 0.15, 0.82). The largest voltage coefficient g of a plate with electrodes on its faces, which is d over the free crystal's permittivity, both along its normal, is 36.5 mV m/N, along (x, y, z) = (−0.54, 0.19, 0.82). The largest shear coefficient of any cut is 9.5 pC/N in size, with the field along (x, y, z) = (−0.97, 0.00, 0.23), and the shear in a plane that contains the field. The hydrostatic coefficient, which is the polarisation that an equal pressure on all sides gives, is 7.5 pC/N in size.", "For comparison, the crystal was relaxed again and calculated wholly in PBEsol, with a U of 2.4 eV on V. Its volume there is 0.8% smaller. Its gap on the k-mesh is then 1.32 eV. That gives a largest longitudinal e of 1.64 C/m² and d of 7.0 pC/N. That relaxation, and any run in PBEsol with phonons or Berry phases, count in this record's times, but not in its values."]}, "run_times": {"this_property": ["r²SCAN+U finite-difference Γ-point phonons with their ground state (10 atoms, 6×6×6 k-mesh, spin-polarised): 4.8 min on 16 vCPUs (AMD EPYC).", "r²SCAN+U single point with Berry-phase polarisation, 74 runs (10 atoms, spin-polarised): from 14 s to 74 s (both of those: 7×7×7 k-mesh) on 16 vCPUs, summing to 46 min.", "HSE06 single point (10 atoms, 100 k-points, spin-polarised): 3.2 min on 16 vCPUs (AMD EPYC).", "HSE06 DFPT permittivity and Born charges with their ground state (10 atoms, 100 k-points, further k-points of its own for the field's response, spin-polarised): 5.5 min on 32 vCPUs (Intel Xeon).", "PBEsol+U single point, 4 runs (10 atoms, spin-polarised): from 11 s (48 k-points, light settings) to 27 s (100 k-points) on 4 vCPUs (Intel Xeon), summing to 69 s.", "PBEsol+U search for the lowest filling of the orbitals, 2 runs (10 atoms, 3×3×3 k-mesh, spin-polarised, light settings): 8 to 33 s each on 4 vCPUs (Intel Xeon).", "PBEsol+U relaxation, 2 runs (10 atoms, spin-polarised): 11 s (100 k-points, 8 steps) and 16 s (7×7×7 k-mesh, 2 steps) on 16 vCPUs (AMD EPYC).", "PBEsol+U single point with band energies, 2 runs (10 atoms, 7×7×7 k-mesh, spin-polarised): 13 s (bands at 263 k-points) and 26 s (bands at 29 k-points) on 16 vCPUs.", "PBEsol+U DFPT Γ-point phonons, permittivity and Born charges with their ground state (10 atoms, 6×6×6 k-mesh, further k-points of its own for the field's response, spin-polarised): 84 s on 16 vCPUs (AMD EPYC).", "PBEsol+U single point with Berry-phase polarisation, 13 runs (10 atoms, 294 k-points, spin-polarised): 9 to 33 s each on 16 vCPUs, summing to 3.9 min.", "Together these used 19 vCPU-hours."]}}